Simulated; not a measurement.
{"formula": "CaPbMgO4", "space_group": "Imma", "property": "relaxed structure and formation energy", "method": {"name": "r²SCAN", "program": "dft", "known_error": "On oxides and halides in our tests, it missed measured formation enthalpies by 0.07 eV per atom and volumes by 1% on average. Its competing phases and elements may have used any of our builds. Put on one zero, their energies agreed within 0.13 meV per atom in nine of ten, but about one magnetic run in fifty ended in another state."}, "notes": ["A learned potential took the relaxation's first steps, and DFT finished it. No distortion of lower symmetry was looked for, except any that an order of spins or orbitals brings, so the crystal may be unstable against one.", "The values with spin–orbit coupling rest on a further run, with no atom moved. All the others leave it out. In our tests on four compounds of Pb, formation energies lay 0.12 eV per atom below measured enthalpies on average without the coupling, and 0.03 below with it.", "The hull is built from a list of measured and predicted phases of these elements, in the same method. Most of those were relaxed by a learned potential and then loosely by DFT, which in a few left the potential's cell as it was.", "Without spin–orbit coupling, which lowers free atoms of Tl, Pb, Bi and Po, the cohesive energy is too high.", "A label such as O1 counts that element's sites, in the structure's order.", "The formation energy is relative to fcc Ca, fcc Pb, hcp Mg and O₂ molecules.", "Our list of phases has no other structure of this formula, so none was compared.", "The gap in r²SCAN is typically 20 to 30% too narrow, by our tests."], "structure": {"cell": {"a": 6.483, "b": 6.674, "c": 8.992}, "sites": [["Ca", "4e", 0, 0.25, 0.6352], ["Pb", "4a", 0, 0, 0], ["Mg", "4c", 0.25, 0.25, 0.25], ["O", "8h", 0, 0.0354, 0.2351], ["O", "8i", 0.2264, 0.25, 0.0123]], "relaxed_in": "r²SCAN", "before_relaxation": {"source": "a calculated one from the Alexandria database", "space_group": "Imma", "cell": {"a": 6.546, "b": 6.752, "c": 9.105}, "sites": [["Ca", "4e", 0, 0.25, 0.6358], ["Pb", "4a", 0, 0, 0], ["Mg", "4c", 0.25, 0.25, 0.25], ["O", "8h", 0, 0.0343, 0.2354], ["O", "8i", 0.2282, 0.25, 0.0129]]}}, "values": {"formation_energy_eV_per_atom": -2.187, "energy_above_hull_meV_per_atom": 65, "cohesive_energy_eV_per_atom": 4.75, "band_gap_eV": 1.8, "gap_is_direct": true, "least_direct_gap_eV": 1.8, "density_g_per_cm3": 5.73, "volume_Å3_per_atom": 13.9, "magnetic_order": "none", "formation_energy_with_spin_orbit_eV_per_atom": -2.152, "band_gap_with_spin_orbit_eV": 1.8, "least_direct_gap_with_spin_orbit_eV": 1.8, "dimensions_of_bonding": 3, "is_polar": false, "nearest_neighbours_Å": {"Pb–O": 2.13, "Mg–O": 2.14, "Ca–O": 2.22}, "neighbours": {"Ca": "4 O (2 at 2.22 and 2 at 2.23 Å) [CaO₄ tetrahedron, angles 106 to 117°]", "Pb": "6 O (2 at 2.13 and 4 at 2.22 Å) [PbO₆ octahedron, angles 82 to 98°]", "Mg": "6 O (2 at 2.14 and 4 at 2.17 Å) [MgO₆ octahedron, angles 83 to 97°]", "O1": "1 Pb at 2.13 Å, 2 Mg at 2.17 Å and 1 Ca at 2.23 Å", "O2": "1 Mg at 2.14 Å, 1 Ca at 2.22 Å and 2 Pb at 2.22 Å"}, "shortest_distances_of_other_pairs_Å": {"Pb–Mg": 3.23, "Mg–Mg": 3.24, "Pb–Pb": 3.34, "Ca–Pb": 3.68, "Ca–Mg": 3.82, "Ca–Ca": 3.84}, "lowest_mixture_of_other_formulas": [{"formula": "CaPbO3", "space_group": "R-3", "share_of_atoms": 0.714, "formation_energy_eV_per_atom": -1.964, "structure_is_from": "OQMD"}, {"formula": "MgO", "space_group": "Fm-3m", "share_of_atoms": 0.286, "formation_energy_eV_per_atom": -2.973, "structure_is_from": "the Materials Project"}], "energy_above_that_mixture_meV_per_atom": 65}, "notes_on_the_results": {"notes": ["Through its 4 O, Ca shares corners with 6 Pb and 6 Mg. Through its 6 O, Pb shares edges with 2 Pb and 4 Mg, and corners with 6 Ca. Through its 6 O, Mg shares edges with 4 Pb and 2 Mg, and corners with 6 Ca.", "No moments survive from a start with parallel spins.", "The band gap is direct, at Γ."]}, "run_times": {"relaxation_and_ground_state": ["The learned potential PET-MAD, first guess at the structure, which DFT may not use (14 atoms): 17 s on 4 vCPUs (AMD EPYC).", "r²SCAN single point, 3 runs (14 atoms): from 9 s (3×3×3 k-mesh) to 22 s (48 k-points, spin-polarised) on 4 vCPUs (Intel Xeon), summing to 47 s.", "r²SCAN relaxation (14 atoms, 48 k-points, 5 steps): 12 s on 4 vCPUs (Intel Xeon).", "r²SCAN single point with band energies, 2 runs (14 atoms, 48 k-points): 11 s (bands at 4 k-points) and 21 s (bands at 70 k-points) on 4 vCPUs (Intel Xeon).", "r²SCAN+SOC single point with band energies (14 atoms, 3×3×3 k-mesh, bands at 10 k-points): 5 s on 16 vCPUs (Intel Xeon).", "Together these used 8.5 vCPU-minutes."]}}